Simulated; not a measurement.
{"film": "RuAl", "face": "RuAl(110)", "precursor": "Ru(Me-amd)2(CO)2", "co_reactants": ["Al(CH3)3"], "abbreviations": {"HMe-amd": "N,N'-dimethylacetamidine, C4H10N2", "Me-amd": "N,N'-dimethylacetamidinate, C4H9N2"}, "about": "A calculated cycle of thermal atomic layer deposition (ALD), in growth on one face of the film itself, so it says nothing of nucleation on another material. Its values are calculated, and use a measurement only where they say so. The precursor and the process may never have been tried, and volatility wasn't calculated. * marks an adsorbed species, (g) a gas and (s) a solid. Formulas show which atoms are joined, and no multiple bonds.", "caveat": "In rev-vdW-DF2's tests of this slab with Cl, CO and an adatom, a finer k-mesh than the energies' moved an energy of adsorption by up to 0.007 eV (0.4%), a wider cell (where the site was the same) by 0.01 eV (0.6%), and more held layers by 0.05 eV (2.7%), where the percentages are of those energies' mean size. The clean slab has no moment in rev-vdW-DF2, but r²SCAN+rVV10 has a magnetic state that is 1 meV an atom lower, which isn't used.", "series": ["Thermal ALD on RuAl(110) with Al(CH3)3, in which the metal's precursor changes", "Thermal ALD on RuAl(110) from Ru(Me-amd)2(CO)2, in which the co-reactant changes", "Thermal ALD from Ru(Me-amd)2(CO)2 and Al(CH3)3, in which the film or its face changes"], "conditions": "Ru(Me-amd)2(CO)2 at 10 Pa for 2 s, then Al(CH3)3 at 100 Pa for 10 s, each followed by 5 s in vacuum. Single Al(CH3)3 units are in equilibrium with larger molecules, which are taken to land as such units with no barrier.", "method": {"slab": "The slab was cut from the crystal at rev-vdW-DF2's lattice (a = 2.993 Å), and is 6.3 Å thick, with its lowest 50% of atoms held and Al and Ru outermost. In rev-vdW-DF2 its surface energy is 42% above that of the lowest face that was tried, (100), at chemical potentials midway between those of the film's equilibria with its two neighbouring solids.", "dft": "Plane-wave PAW DFT in our DFT code. Each adsorbed fragment and each step was calculated alone on a slab about 11 to 14 Å wide. Learned potentials proposed poses and paths, and rev-vdW-DF2 gave the structures and the adsorbates' harmonic vibrations. r²SCAN+rVV10, optB88-vdW and RPBE are single points on those. optB88-vdW is close kin to rev-vdW-DF2, so their agreement shows little. RPBE has no dispersion, and can leave a molecule unbound on those structures, which acts as a false barrier to its landing, so its kinetics means little for bulky precursors.", "network": "The steps were listed by rule: the loss of each ligand, the scissions of small fragments, chosen transfers of H and of ligands, and the ways to volatile products. A step outside that list may be faster. A metal complex or silane that any of our cycles doses is taken only in the pose in which it lands, even where a step makes it on the face. Some have a form that is lower by 0.2 to about 2 eV, so such a step can be far too slow. A larger ligand breaks down only by the one or two routes that a rough search with the learned potential PET-MAD found easiest, and takes H in one order. That choice matters: for one Ru precursor, adding other cycles' carbon fragments cut the growth 7 to 600 times, and the precursor's own deposition thousands of times. The co-reactant by itself runs on all this cycle's steps, which depend on the precursor's ligands, so its own deposit, and whether growth counts as self-limited, can differ greatly between cycles on one face.", "rates": "Harmonic transition-state theory, on the adsorbates' own modes less a saddle's lowest, with those under 50 cm⁻¹ raised to that, and ideal gases with their full entropy. There's no tunnelling, and equivalent paths count once. Diffusion and a molecule's landing in its adsorbed state are assumed to have no barrier. An atom joins or leaves a solid, with no barrier, as a bare adatom. On a flat face a lone one usually lies well above the solid, so the last ligand may leave more easily at a real step or island. A metal atom can also do so with one of the face's O, as at a kink, and in a further run with one halogen. Either can give etching, which may or may not be real. Where DFT's layers of a compound film's own elements, or of Al or Zn, gather into islands, atoms also pass straight between those and the solids, which can speed etching as well as growth, though a step's values are a lone adatom's. Other atoms first have to leave theirs.", "simulation": "Our own mean-field rate equations, with 15 sites a nm² and nothing fitted to measurements, ran from the clean face for up to 100 cycles. Residues can go on building up for thousands, so even a growth that isn't marked as still changing may later fall, or stop. By-products never return, one with a metal, Si or B but no C or H leaves no faster than its vapour pressure in that functional allows (where it isn't also a reactant, and the calculated solids and 100 Pa of O2 can make it up; RPBE's is often many powers of ten above the others', and can give false etching), and the face keeps its structure. In a cycle, residues stay on top and block the face, and a solid that their chemical potentials favour is only noted. The precursor was also run by itself, on the steps that all its cycles on this face share, and once more with its metal's carbides, nitrides, oxides and phosphides free to grow and one atomic layer of the film within reach. Any carbon of its own can also become graphite, with no barrier, in a third such run, and in no other. In those three its own O, and its N except on a nitride, are crowded as its other fragments are. No other solid has a surface of its own, so the model can miss the growth of an oxide that ends a real window. The cycles ended sooner only where they repeated exactly, or were very slow to integrate. Any others are marked as still changing if their deposit varied by over 5% plus 0.005 atoms a nm² in the last 30, unless they swing. A swing's mean can depend on the time steps. The metal and each calculated compound of the film's two elements can grow, with no barrier to nucleation or to mixing, though a bare metal atom reaches a compound only through its pure solid, and one atomic layer of the earlier film can react in each cycle, or in the whole of a reactant's run by itself. Many windows rest on that depth. Bare foreign adatoms that are under 1e-20 a site name no solid, unless the face also holds islands of them, or bare carbon chains.", "crowding": "A fragment's binding weakens as in DFT's layers of it, or of one with the same two or more atoms other than H, and steeply beyond the densest, which a small cell can make too sharp for a large ligand. Any other, and NH3, is raised by the layer's spreading pressure times its van der Waals footprint, and if it's volatile by at most its binding. Any attraction in DFT's layers is left out, unless single atoms gather into islands. A gas with a calculated vapour pressure counts as volatile above 1e-4 Pa, a sharp switch that can itself start or stop the growth. Only this cycle's own layers lend their curves, so another cycle on this face may crowd the same fragment differently. A molecule that may lie on top of the layer takes almost no room, so one that evaporates slowly can pile up past a layer. A metal complex's saddle is raised as its reactants are, and any other by the mean of its two sides. There are no hydrogen bonds between unlike species, so NH3 and H2O are hindered too much. In 5678 of our rev-vdW-DF2 calculations of a fragment or a saddle in a layer of another, made after this rule was chosen, the mean rise was 0.52 eV, and 0.80 eV by this rule, whose mean error was 0.50 eV (77% of the rises' mean size). 40% of those layers were of O, CO, Cl or F, and 75% on pure metals. A full layer can jam, since a step's products need their whole size in it, which can give a false lack of growth. Growth can be very sensitive to those sizes: making one residue 7% smaller cut one cycle's a hundredfold, and giving fragments that differ only in H their own sizes, in place of one, moved some onsets by over 200 K, in several functionals alike. The model also assumes that H crowds only H, that bare metal atoms crowd only each other, that a co-reactant's own O, N, halogen, Si, B, Al or Zn species crowd only each other (but for O beside a halide or oxide precursor), and that all the rest crowd each other. In DFT's layers those groups do crowd each other. The assumption stands in for a real layer's defects and for reactions on top of it, so the groups' amounts can add up to more than a real face holds. One further run has a single group. Where a layer was calculated in two cells, and its lone fragment binds more strongly in the wider one than in the narrower, that gain is left out, as is any smaller repulsion."}, "checks_against_measurements": ["This model missed our pass mark against published processes (70% of each outcome right, and temperatures within 50 K, better than guessing their median and 75% in order). So did an earlier version, whose cases guided its changes. It ran at its own doses, on flat faces, and is fitted to no case, but wasn't built blind to any. Growth counted, self-limited or not, at any temperature that the paper tried, unless one foreign solid stayed favoured. The figures are rev-vdW-DF2's. Its new cases are too few for a pass. Of 6 processes that grew the metal, it grew it in 3, but all of those are just old cases with one more dose. In 6 that grew an oxide or a nitride, it grew no metal, but nothing else either. For 7 precursors, its temperatures of decomposition were a mean 219 K from the published ones (42% of the absolute temperature; +162 K with its sign), or 120 K (23%; +40 K) if their carbon can become graphite, against 85 K for guessing their median. Many of the published ones are only upper bounds, and one is disputed. On the old cases, which are no test of the changes, it grew the metal in 19 of the 24 that did (RPBE in 4, and rev-vdW-DF2 in 2 if every adsorbate crowds every other), and wrongly in 3 of the 11 that didn't. It was off by 78 K (16%; +58 K) in 18 lowest reported temperatures of growth, against 47 K for guessing, and by 267 K (50%; +255 K) in 8 of decomposition, or 126 K (24%; +37 K) with graphite, against 86 K. Temperatures outside 50 to 650 °C count as those ends, and without graphite 9 of the 15 precursors didn't decompose below 650 °C. Most of the processes that grew the metal burn the ligands of Ru, Rh or Ir, and none confirms the model's growth from a chloride, or of a silicide or an aluminide.", "The model also missed our pass mark on published processes for Co, Cu, Ni, Pt, W and four nitrides, with no silicide or aluminide among them. They were listed beforehand, but the model was then changed after runs on closely related cycles, and a few weren't calculated. In rev-vdW-DF2 it grew the metal in 13 of 15 that did (7 if every adsorbate crowds every other, and 4 in RPBE), though two of those were only a Cu precursor's own decomposition. The count stayed at 13 until more of nitrogen's steps were added, which made it 14, but that came after these results had been seen, so the gain is no test. It grew the metal in just 2 of 12 more that had been set aside as poorer tests. It grew a conducting nitride in 2 of 10 that did, and only from 450 °C. Of 28 that gave an oxide, another nitride or nothing, it wrongly grew the conductor in 11 (4 with that crowding), and nothing in 14. With O₂ or O₃ as the only co-reactant, all 12 processes of Co, Cu, Ni and W really gave oxides, but it gave the metal in 7. It was off by a mean 122 K (23% of the absolute temperature; +89 K with its sign) in 11 lowest reported temperatures of growth, most of all on the nitrides, against 79 K for guessing their median. In 11 temperatures of decomposition, many only bounds and none on Cu or Ni, it was off by 264 K (51%; +264 K), or 135 K (26%; +84 K) with graphite, against 66 K. Those figures count as 650 °C the 2 that didn't grow below that, and the 7 that didn't decompose (1 with graphite).", "Against the tabulated enthalpies of 26 whole reactions of 12 precursors (halides, carbonyls and RuO₄), for each molecule of precursor, the mean absolute error was 1.57 eV (47% of the mean size) in rev-vdW-DF2, 1.59 (47%) in r²SCAN+rVV10, 1.94 (57%) in optB88-vdW and 1.76 (52%) in RPBE. Every one was too far uphill in every method, so the methods' spread doesn't show this error. VASP repeated three of them in all but RPBE, and was a further 0.05 to 0.36 eV uphill (2% to 13% of the error). In rev-vdW-DF2, 93 differences between them of over 0.3 eV (5.1 on average) were 15% off, and 95% had the right sign. So rev-vdW-DF2 missed our pass mark (0.5 eV and 15%). For 3 that burn two precursors' ligands, the mean absolute error was 5.53 eV (8.9% of the mean size) in rev-vdW-DF2, 4.46 (7.1%) in r²SCAN+rVV10, 5.67 (9.1%) in optB88-vdW and 4.88 (7.8%) in RPBE. So rev-vdW-DF2 missed our pass mark (the same).", "Against 15 barriers of small molecules on Ru, Rh, Ir and NiAl, derived from measurements (three are those of functionals that match molecular beams, one of them RPBE), the mean absolute error was 0.41 eV (46% of the mean size) in rev-vdW-DF2, 0.50 (55%) in r²SCAN+rVV10, 0.35 (39%) in optB88-vdW and 0.16 (18%) in RPBE. On average rev-vdW-DF2 put the 7 from the gas 0.56 eV (77%) too low, the 5 splittings on the surface 0.29 eV (31%) too low and the 3 recombinations 0.28 eV (22%) too high. In rev-vdW-DF2, 29 differences between them of over 0.2 eV (0.87 on average) were 58% off, and 86% had the right sign. So rev-vdW-DF2 missed our pass mark (0.2 eV and 25%, with differences under 50% off and 85% right in sign). RPBE met it. Trends between faces are barely tested. No measured case had a halogen, a precursor or a large ligand, or was on Mo or a silicide.", "Against 9 binding energies of H, O and small molecules on Ru, Rh and Ir, derived from measurements, the mean absolute error was 0.33 eV (29% of the mean size) in rev-vdW-DF2, 0.49 (43%) in r²SCAN+rVV10, 0.33 (29%) in optB88-vdW and 0.29 (25%) in RPBE. In rev-vdW-DF2, all of them were too strong. RPBE's error is mostly that of NH₃ and two alkanes, which it binds too weakly or not at all. In rev-vdW-DF2, 7 differences between them of over 0.2 eV (0.61 on average) were 25% off, and 100% had the right sign. So rev-vdW-DF2 missed our pass mark (0.2 eV and 25%, with differences under 50% off and 85% right in sign). Trends between faces are barely tested. No measured case had a halogen, a precursor or a large ligand, or was on Mo or a compound."], "this_network": {"fragments": 80, "steps": {"with a saddle": 124, "with no saddle on their lowest proposed path": 2, "with an estimated top": 4, "dropped, since a fragment of theirs falls apart by itself": 1}, "layers": 20}, "how_steps_are_given": "Each functional's list is the reaction energy and the barrier (electronic, in eV), and log10 of the rate constant per second at 200, 300 and 400 °C. All are for the bare face, and count from reactants that lie apart, so crowding changes them. A rate is the constant times each reactant's coverage, and a landing's is for one site at its dose's pressure. The bonds and the prefactor are rev-vdW-DF2's, and the prefactor goes with the electronic barrier at 300 °C. The lists of fastest steps rank only scissions, chosen transfers and desorption, and not additions or most other reverse steps, which may be faster.", "cycle": {"simulation": "rev-vdW-DF2's at 400 °C", "outcome": "the cycles deposit an excess of the co-reactant's metal, with solid C favoured; the co-reactant by itself, from the clean face, goes on depositing its own metal", "route": "A closed route for one unit of film, which doesn't run at any useful rate. It's pieced together from the commonest steps in any of that simulation's cycles, with a preference for taking up a co-reactant and for ordinary by-products.", "net": {"reaction": "Ru(Me-amd)2(CO)2(g) + Al(CH3)3(g) → RuAl(s) + 7/2 C2H4(g) + 4 HCN(g) + 2 CO(g) + 9/2 H2(g)", "electronic energy, and free energy at 200, 300 and 400 °C with each gas at 1 bar, in eV": {"rev-vdW-DF2": [10.17, 0.9, -0.72, -2.34], "r²SCAN+rVV10": [11.14, 1.87, 0.25, -1.38], "optB88-vdW": [9.96, 0.68, -0.94, -2.56], "RPBE": [8.11, -1.16, -2.78, -4.4]}, "agreement": "The functionals disagree on the sign at 300 °C, where they differ by up to 3.03 eV, or 258% of its mean size.", "by_other_methods": {"about": "Enthalpy at 298 K, partly from measurement. The gases and the solid's free atoms are in each method, in Gaussians, with rev-vdW-DF2's vibrations. The atoms condense by their elements' measured enthalpies of sublimation (CRC Handbook, 2000), and a compound forms from its elements in rev-vdW-DF2. It has no spin–orbit coupling, whose lowering of a heavy atom would put deposition further downhill. No rate or simulation uses it. Against the tabulated enthalpies of 12 reductions of gaseous halides and oxides by H₂, the mean absolute error was 0.46 eV (20% of the mean size) in ωB97M-V, 0.55 (23%) in ωB97M(2) and 0.35 (15%) in CCSD(T). So ωB97M-V missed our pass mark (0.5 eV and 15%). On the 26 reactions by which the slabs' methods were checked, the mean absolute error was 0.72 eV (21% of the mean size) in ωB97M-V, 0.85 (25%) in ωB97M(2) and 0.32 (9.4%) in CCSD(T). On the 3 that burn ligands, the mean absolute error was 1.68 eV (2.7% of the mean size) in ωB97M-V, 1.68 (2.7%) in ωB97M(2) and 0.32 (2.1%) in CCSD(T) (on the 1 that gave a value). No scored case had Rh or Ir.", "enthalpy_at_25_°C_eV": {"CCSD(T)": 7.07, "ωB97M-V": 7.41, "ωB97M(2)": 7.86}}}, "doses": [{"dose": "Ru(Me-amd)2(CO)2", "sum": "Ru(Me-amd)2(CO)2(g) + Al* + 3 C2* → RuAl(s) + 4 HCN(g) + 2 CO(g) + 9/2 H2(g) + 5 CHC*", "steps": [{"step": "Ru(Me-amd)2(CO)2(g) → Ru(Me-amd)2(CO)2*", "rev-vdW-DF2": [-4.29, 0.0, 3.6, 3.6, 3.6], "r²SCAN+rVV10": [-4.88, 0.0, 3.6, 3.6, 3.6], "optB88-vdW": [-4.15, 0.0, 3.6, 3.6, 3.6], "RPBE": [-0.65, 0.0, -2.2, -3.3, -4.1]}, {"step": "Ru(Me-amd)2(CO)2* → Ru(Me-amd)2(CO)* + CO*", "rev-vdW-DF2": [-0.7, 0.16, 11.6, 11.9, 12.1], "r²SCAN+rVV10": [-0.7, 0.19, 11.3, 11.6, 11.9], "optB88-vdW": [-0.69, 0.1, 12.2, 12.4, 12.5], "RPBE": [-0.82, 0.07, 12.5, 12.7, 12.8], "bonds_at_the_saddle": "Ru–C 2.43 Å", "log10_prefactor": 13.3}, {"step": "Ru(Me-amd)2(CO)* → Ru(Me-amd)2* + CO*", "rev-vdW-DF2": [-0.77, 0.16, 11.8, 12.1, 12.3], "r²SCAN+rVV10": [-0.74, 0.17, 11.6, 11.9, 12.2], "optB88-vdW": [-0.73, 0.09, 12.5, 12.7, 12.8], "RPBE": [-1.15, 0.0, 13.0, 13.1, 13.1], "bonds_at_the_saddle": "Ru–C 2.43 Å", "log10_prefactor": 13.5}, {"step": "Ru(Me-amd)2* → Ru(CH3NC(CH3)NCH2)(Me-amd)* + H*", "rev-vdW-DF2": [-0.29, 0.61, 7.6, 8.5, 9.1], "r²SCAN+rVV10": [-0.41, 0.55, 8.3, 9.1, 9.6], "optB88-vdW": [-0.2, 0.7, 6.6, 7.7, 8.5], "RPBE": [-0.19, 0.69, 6.8, 7.8, 8.6], "bonds_at_the_saddle": "C–H 1.34 Å", "log10_prefactor": 13.9}, {"step": "Ru(CH3NC(CH3)NCH2)(Me-amd)* → Ru(Me-amd)* + CH3NC(CH3)NCH2*", "rev-vdW-DF2": [0.42, 1.72, -4.3, -1.1, 1.2], "r²SCAN+rVV10": [0.35, 1.77, -4.8, -1.5, 0.8], "optB88-vdW": [0.35, 1.66, -3.5, -0.5, 1.7], "RPBE": [-0.4, 1.61, -3.0, -0.1, 2.0], "bonds_at_the_saddle": "Ru–N 3.08 Å", "log10_prefactor": 14.1}, {"step": "Ru(Me-amd)* → Ru(CH3NC(CH3)NCH2)* + H*", "rev-vdW-DF2": [-0.43, 0.49, 6.7, 7.3, 7.8], "r²SCAN+rVV10": [-0.6, 0.44, 7.3, 7.8, 8.2], "optB88-vdW": [-0.26, 0.62, 5.3, 6.2, 6.8], "RPBE": [0.19, 1.33, -2.2, 0.0, 1.5], "bonds_at_the_saddle": "C–H 1.46 Å", "log10_prefactor": 11.6}, {"step": "Ru(CH3NC(CH3)NCH2)* → Ru* + CH3NC(CH3)NCH2*", "rev-vdW-DF2": [0.12, 0.8, 3.0, 4.6, 5.7], "r²SCAN+rVV10": [0.13, 0.83, 2.6, 4.2, 5.4], "optB88-vdW": [0.1, 0.75, 3.5, 5.0, 6.0], "RPBE": [0.26, 1.08, 0.0, 2.1, 3.6], "bonds_at_the_saddle": "Ru–N 2.65 Å", "log10_prefactor": 11.6}, {"step": "CH3NC(CH3)NCH2* → CH3NC(CH3)NCH* + H*", "times": "2", "rev-vdW-DF2": [-0.53, 0.07, 13.0, 13.0, 13.1], "r²SCAN+rVV10": [-0.64, 0.06, 13.0, 13.1, 13.1], "optB88-vdW": [-0.51, 0.1, 12.7, 12.8, 12.9], "RPBE": [-0.54, 0.08, 12.9, 13.0, 13.0], "bonds_at_the_saddle": "C–H 1.47 Å", "log10_prefactor": 13.7}, {"step": "CH3NC(CH3)NCH* → CH2NC(CH3)NCH* + H*", "times": "2", "rev-vdW-DF2": [-0.03, 0.68, 6.5, 7.5, 8.3], "r²SCAN+rVV10": [-0.13, 0.66, 6.8, 7.7, 8.4], "optB88-vdW": [0.08, 0.8, 5.3, 6.5, 7.4], "RPBE": [0.26, 0.95, 3.7, 5.2, 6.2], "bonds_at_the_saddle": "C–H 1.50 Å", "log10_prefactor": 13.5}, {"step": "CH2NC(CH3)NCH* → CHNC(CH3)NCH* + H*", "times": "2", "rev-vdW-DF2": [-0.32, 0.22, 12.2, 12.4, 12.6], "r²SCAN+rVV10": [-0.45, 0.19, 12.5, 12.6, 12.7], "optB88-vdW": [-0.21, 0.33, 11.0, 11.4, 11.7], "RPBE": [-0.29, 0.24, 12.0, 12.2, 12.4], "bonds_at_the_saddle": "C–H 1.50 Å", "log10_prefactor": 14.3}, {"step": "CHNC(CH3)NCH* → CHNC(CH3)NC* + H*", "times": "2", "rev-vdW-DF2": [-0.58, 0.33, 10.7, 11.1, 11.5], "r²SCAN+rVV10": [-0.69, 0.34, 10.5, 11.0, 11.4], "optB88-vdW": [-0.58, 0.33, 10.7, 11.2, 11.5], "RPBE": [-0.77, 0.16, 12.5, 12.6, 12.7], "bonds_at_the_saddle": "C–H 1.32 Å", "log10_prefactor": 14.0}, {"step": "CHNC(CH3)NC* → CH3C(N)NC* + CH*", "times": "2", "rev-vdW-DF2": [-0.26, 1.14, 1.7, 3.8, 5.2], "r²SCAN+rVV10": [-0.35, 1.17, 1.5, 3.5, 5.0], "optB88-vdW": [-0.24, 1.13, 1.8, 3.8, 5.3], "RPBE": [-0.18, 1.2, 1.1, 3.3, 4.8], "bonds_at_the_saddle": "N–C 2.00 Å", "log10_prefactor": 13.8}, {"step": "CH3C(N)NC* → CH2C(N)NC* + H*", "times": "2", "rev-vdW-DF2": [0.18, 0.99, 2.7, 4.4, 5.5], "r²SCAN+rVV10": [0.03, 0.88, 3.9, 5.3, 6.4], "optB88-vdW": [0.24, 1.06, 2.0, 3.7, 5.0], "RPBE": [0.42, 1.19, 0.6, 2.6, 4.0], "bonds_at_the_saddle": "C–H 1.55 Å", "log10_prefactor": 13.0}, {"step": "CH2C(N)NC* → CH2CN* + CN*", "times": "2", "rev-vdW-DF2": [-0.05, 0.96, 4.8, 6.5, 7.7], "r²SCAN+rVV10": [-0.19, 1.03, 4.1, 5.9, 7.2], "optB88-vdW": [-0.01, 0.88, 5.6, 7.2, 8.3], "RPBE": [-0.01, 0.87, 5.7, 7.3, 8.4], "bonds_at_the_saddle": "N–C 2.28 Å", "log10_prefactor": 14.9}, {"step": "CH2CN* → CHCN* + H*", "times": "2", "rev-vdW-DF2": [0.22, 0.86, 5.5, 6.9, 7.8], "r²SCAN+rVV10": [0.13, 0.88, 5.3, 6.6, 7.6], "optB88-vdW": [0.31, 0.96, 4.5, 6.0, 7.1], "RPBE": [0.26, 0.87, 5.4, 6.8, 7.7], "bonds_at_the_saddle": "C–H 1.55 Å", "log10_prefactor": 14.4}, {"step": "CHCN* → CN* + CH*", "times": "2", "rev-vdW-DF2": [-0.84, 0.49, 8.3, 9.2, 9.8], "r²SCAN+rVV10": [-1.0, 0.45, 8.7, 9.5, 10.1], "optB88-vdW": [-0.85, 0.5, 8.2, 9.1, 9.7], "RPBE": [-0.83, 0.51, 8.1, 9.0, 9.7], "bonds_at_the_saddle": "C–C 1.84 Å", "log10_prefactor": 13.5}, {"step": "CO* → CO(g)", "times": "2", "rev-vdW-DF2": [2.26, 2.26, -7.7, -3.7, -0.9], "r²SCAN+rVV10": [2.42, 2.42, -9.4, -5.1, -2.1], "optB88-vdW": [2.2, 2.2, -7.1, -3.2, -0.5], "RPBE": [1.9, 1.9, -3.9, -0.5, 1.8], "log10_prefactor": 16.2}, {"step": "CH* → C* + H*", "times": "4", "rev-vdW-DF2": [-0.02, 0.95, 4.3, 5.9, 7.0], "r²SCAN+rVV10": [-0.11, 0.96, 4.2, 5.8, 6.9], "optB88-vdW": [0.02, 1.0, 3.8, 5.5, 6.6], "RPBE": [0.03, 1.01, 3.7, 5.4, 6.6], "bonds_at_the_saddle": "C–H 1.61 Å", "log10_prefactor": 14.3}, {"step": "CN* + H* → HCN*", "times": "4", "rev-vdW-DF2": [-0.16, 0.83, 4.6, 6.2, 7.3], "r²SCAN+rVV10": [-0.06, 0.96, 3.2, 5.0, 6.3], "optB88-vdW": [-0.17, 0.84, 4.5, 6.1, 7.2], "RPBE": [-0.11, 0.78, 5.1, 6.6, 7.6], "bonds_at_the_saddle": "C–H 1.40 Å", "log10_prefactor": 13.5}, {"step": "HCN* → HCN(g)", "times": "4", "rev-vdW-DF2": [2.29, 2.29, -6.7, -2.6, 0.3], "r²SCAN+rVV10": [2.58, 2.58, -9.9, -5.2, -1.9], "optB88-vdW": [2.16, 2.16, -5.3, -1.4, 1.3], "RPBE": [1.48, 1.48, 1.9, 4.6, 6.4], "log10_prefactor": 17.5}, {"step": "2 C* → C2*", "times": "2", "rev-vdW-DF2": [0.73, 1.85, -7.6, -4.2, -1.8], "r²SCAN+rVV10": [0.88, 2.01, -9.4, -5.6, -3.0], "optB88-vdW": [0.63, 1.83, -7.5, -4.1, -1.7], "RPBE": [0.8, 2.12, -10.5, -6.5, -3.8], "bonds_at_the_saddle": "C–C 1.94 Å", "log10_prefactor": 12.0}, {"step": "C2* + H* → CHC*", "times": "5", "rev-vdW-DF2": [-0.3, 0.9, 4.0, 5.7, 6.9], "r²SCAN+rVV10": [-0.21, 0.99, 3.1, 4.9, 6.2], "optB88-vdW": [-0.31, 0.93, 3.7, 5.5, 6.7], "RPBE": [-0.38, 0.82, 4.9, 6.4, 7.5], "bonds_at_the_saddle": "C–H 1.50 Å", "log10_prefactor": 13.6}, {"step": "2 H* → H2*", "times": "9/2", "rev-vdW-DF2": [0.52, 0.54, 7.8, 8.9, 9.7], "r²SCAN+rVV10": [0.66, 0.67, 6.3, 7.7, 8.7], "optB88-vdW": [0.5, 0.53, 8.0, 9.1, 9.9], "RPBE": [0.49, 0.51, 8.1, 9.2, 10.0], "bonds_at_the_saddle": "H–H 1.18 Å", "log10_prefactor": 13.7}, {"step": "H2* → H2(g)", "times": "9/2", "rev-vdW-DF2": [0.78, 0.78, 6.4, 7.8, 8.7], "r²SCAN+rVV10": [0.94, 0.94, 4.7, 6.4, 7.5], "optB88-vdW": [0.69, 0.69, 7.4, 8.6, 9.4], "RPBE": [0.56, 0.56, 8.7, 9.7, 10.4], "log10_prefactor": 14.7}, {"step": "Ru* → Ru(s)", "reaction_energy_eV": {"rev-vdW-DF2": -1.53, "r²SCAN+rVV10": -1.58, "optB88-vdW": -1.46, "RPBE": -1.42}}, {"step": "Ru(s) + Al* → RuAl(s)", "reaction_energy_eV": {"rev-vdW-DF2": -0.38, "r²SCAN+rVV10": -0.54, "optB88-vdW": -0.37, "RPBE": -0.63}}]}, {"dose": "Al(CH3)3", "sum": "Al(CH3)3(g) + 5 CHC* → Al* + 7/2 C2H4(g) + 3 C2*", "steps": [{"step": "Al(CH3)3(g) → Al(CH3)3*", "rev-vdW-DF2": [-1.85, 0.0, 5.0, 4.9, 4.9], "r²SCAN+rVV10": [-2.16, 0.0, 5.0, 4.9, 4.9], "optB88-vdW": [-1.77, 0.0, 5.0, 4.9, 4.9], "RPBE": [-0.73, 0.0, 5.0, 4.9, 4.8]}, {"step": "Al(CH3)3* → Al(CH3)2* + CH3*", "note": "In DFT further bonds parted beyond its top.", "rev-vdW-DF2": [-0.37, 0.09, 11.5, 11.6, 11.7], "r²SCAN+rVV10": [-0.41, 0.11, 11.2, 11.4, 11.5], "optB88-vdW": [-0.26, 0.11, 11.2, 11.4, 11.5], "RPBE": [-0.27, 0.11, 11.2, 11.4, 11.5], "bonds_at_the_saddle": "Al–C 2.38 Å", "log10_prefactor": 12.4}, {"step": "Al(CH3)2* → Al(CH3)* + CH3*", "note": "Its lowest proposed path had no saddle. Any further barrier is the height of a pose on that path over the lowest one.", "rev-vdW-DF2": [-0.22, 0.0, 12.2, 12.2, 12.2], "r²SCAN+rVV10": [-0.26, 0.0, 12.2, 12.2, 12.2], "optB88-vdW": [-0.15, 0.0, 12.2, 12.2, 12.2], "RPBE": [-0.13, 0.0, 12.2, 12.2, 12.2], "log10_prefactor": 12.2}, {"step": "Al(CH3)* → Al* + CH3*", "rev-vdW-DF2": [0.32, 0.88, 2.7, 4.2, 5.3], "r²SCAN+rVV10": [0.33, 0.97, 1.7, 3.4, 4.7], "optB88-vdW": [0.43, 0.94, 2.0, 3.7, 4.9], "RPBE": [0.76, 1.21, -0.9, 1.3, 2.9], "bonds_at_the_saddle": "Al–C 2.45 Å", "log10_prefactor": 12.0}, {"step": "CHC* → C2* + H*", "times": "3/2", "rev-vdW-DF2": [0.3, 1.2, 2.0, 4.0, 5.5], "r²SCAN+rVV10": [0.21, 1.2, 2.0, 4.0, 5.5], "optB88-vdW": [0.31, 1.24, 1.6, 3.7, 5.2], "RPBE": [0.38, 1.21, 2.0, 4.0, 5.5], "bonds_at_the_saddle": "C–H 1.50 Å", "log10_prefactor": 14.6}, {"step": "CH3* → CH2* + H*", "times": "3", "rev-vdW-DF2": [-0.27, 0.3, 10.8, 11.2, 11.5], "r²SCAN+rVV10": [-0.37, 0.31, 10.6, 11.1, 11.4], "optB88-vdW": [-0.24, 0.33, 10.4, 10.9, 11.2], "RPBE": [-0.24, 0.32, 10.6, 11.1, 11.4], "bonds_at_the_saddle": "C–H 1.59 Å", "log10_prefactor": 13.8}, {"step": "CH2* → CH* + H*", "times": "3", "rev-vdW-DF2": [-0.67, 0.2, 11.9, 12.1, 12.3], "r²SCAN+rVV10": [-0.82, 0.18, 12.1, 12.3, 12.4], "optB88-vdW": [-0.6, 0.26, 11.2, 11.5, 11.8], "RPBE": [-0.61, 0.24, 11.5, 11.7, 12.0], "bonds_at_the_saddle": "C–H 1.40 Å", "log10_prefactor": 13.9}, {"step": "CH* → C* + H*", "times": "3", "values": "as above"}, {"step": "CHC* + H* → CH2C*", "times": "7/2", "rev-vdW-DF2": [0.1, 0.86, 5.0, 6.6, 7.7], "r²SCAN+rVV10": [0.23, 0.99, 3.6, 5.5, 6.8], "optB88-vdW": [0.06, 0.86, 5.0, 6.6, 7.8], "RPBE": [-0.09, 0.69, 6.8, 8.1, 9.0], "bonds_at_the_saddle": "C–H 1.54 Å", "log10_prefactor": 14.2}, {"step": "CH2C* + H* → CH2CH*", "times": "7/2", "rev-vdW-DF2": [0.37, 0.75, 5.0, 6.4, 7.4], "r²SCAN+rVV10": [0.51, 0.86, 3.8, 5.5, 6.6], "optB88-vdW": [0.31, 0.75, 5.0, 6.4, 7.4], "RPBE": [0.34, 0.74, 5.1, 6.5, 7.5], "bonds_at_the_saddle": "C–H 1.38 Å", "log10_prefactor": 13.0}, {"step": "CH2CH* + H* → C2H4*", "times": "7/2", "rev-vdW-DF2": [0.19, 0.45, 8.2, 9.1, 9.7], "r²SCAN+rVV10": [0.29, 0.55, 7.1, 8.2, 8.9], "optB88-vdW": [0.14, 0.45, 8.2, 9.1, 9.7], "RPBE": [0.13, 0.44, 8.3, 9.2, 9.8], "bonds_at_the_saddle": "C–H 1.58 Å", "log10_prefactor": 13.0}, {"step": "C2H4* → C2H4(g)", "times": "7/2", "rev-vdW-DF2": [1.37, 1.37, 2.3, 4.8, 6.5], "r²SCAN+rVV10": [1.56, 1.56, 0.3, 3.1, 5.1], "optB88-vdW": [1.26, 1.26, 3.5, 5.8, 7.3], "RPBE": [0.63, 0.63, 10.2, 11.3, 12.0], "log10_prefactor": 16.8}, {"step": "2 C* → C2*", "times": "3/2", "values": "as above"}]}]}, "competing_reactions": {"fastest_steps_of_each_reactant_and_ligand": {"Ru(Me-amd)2(CO)2*": [{"step": "Ru(Me-amd)2(CO)2* → Ru(Me-amd)2(CO)* + CO*", "values": "as above"}, {"step": "Ru(Me-amd)2(CO)2* → Ru(CH3NC(CH3)NCH2)(Me-amd)(CO)2* + H*", "rev-vdW-DF2": [-0.76, 0.3, 10.9, 11.3, 11.5], "r²SCAN+rVV10": [-0.97, 0.3, 11.0, 11.3, 11.6], "optB88-vdW": [-0.6, 0.39, 9.9, 10.5, 10.8], "RPBE": [-0.89, 0.38, 10.1, 10.6, 11.0], "bonds_at_the_saddle": "C–H 1.46 Å", "log10_prefactor": 13.9}, {"step": "Ru(Me-amd)2(CO)2* → Ru(Me-amd)(CO)2* + Me-amd*", "rev-vdW-DF2": [-0.66, 0.56, 7.3, 8.4, 9.2], "r²SCAN+rVV10": [-0.56, 0.7, 5.8, 7.2, 8.1], "optB88-vdW": [-0.67, 0.47, 8.1, 9.1, 9.8], "RPBE": [-1.34, 0.17, 11.4, 11.8, 12.1], "bonds_at_the_saddle": "Ru–N 2.73 Å", "log10_prefactor": 13.3}, {"step": "Ru(Me-amd)2(CO)2* → Ru(Me-amd)2(CO)2(g)", "rev-vdW-DF2": [4.29, 4.29, -20.0, -12.0, -6.5], "r²SCAN+rVV10": [4.88, 4.88, -26.3, -17.2, -10.9], "optB88-vdW": [4.15, 4.15, -18.5, -10.8, -5.4], "RPBE": [0.65, 0.65, 13.0, 13.1, 13.1], "log10_prefactor": 25.7}], "Al(CH3)3*": [{"step": "Al(CH3)3* → Al(CH3)2* + CH3*", "values": "as above"}, {"step": "Al(CH3)3* → Al(CH3)3(g)", "rev-vdW-DF2": [1.85, 1.85, -0.7, 2.6, 4.9], "r²SCAN+rVV10": [2.16, 2.16, -4.0, -0.2, 2.5], "optB88-vdW": [1.77, 1.77, 0.2, 3.3, 5.5], "RPBE": [0.73, 0.73, 11.3, 12.5, 13.1], "log10_prefactor": 18.9}], "Me-amd*": [{"step": "Me-amd* → CH3NC(CH3)NCH2* + H*", "rev-vdW-DF2": [-0.46, 0.5, 8.5, 9.2, 9.7], "r²SCAN+rVV10": [-0.71, 0.38, 9.7, 10.2, 10.5], "optB88-vdW": [-0.32, 0.58, 7.6, 8.4, 9.0], "RPBE": [-0.13, 0.78, 5.4, 6.7, 7.5], "bonds_at_the_saddle": "C–H 1.50 Å", "log10_prefactor": 13.6}], "CO*": [{"step": "CO* → C* + O*", "rev-vdW-DF2": [-0.01, 1.72, -5.9, -2.8, -0.6], "r²SCAN+rVV10": [-0.24, 1.76, -6.2, -3.1, -0.8], "optB88-vdW": [0.01, 1.74, -6.1, -3.0, -0.8], "RPBE": [0.45, 2.13, -10.2, -6.3, -3.6], "bonds_at_the_saddle": "C–O 1.71 Å", "log10_prefactor": 12.4}, {"step": "CO* → CO(g)", "values": "as above"}], "CH3*": [{"step": "CH3* → CH2* + H*", "values": "as above"}, {"step": "CH3* → CH3(g)", "rev-vdW-DF2": [2.2, 2.2, -6.2, -2.2, 0.5], "r²SCAN+rVV10": [2.17, 2.17, -5.8, -1.9, 0.8], "optB88-vdW": [2.08, 2.08, -4.8, -1.1, 1.5], "RPBE": [1.58, 1.58, 0.4, 3.2, 5.2], "log10_prefactor": 17.1}]}, "the_precursor_alone": {"about": "One dose and purge of the precursor on the clean face at 400 °C, in rev-vdW-DF2's simulation.", "gases_given_off_less_taken_up_per_nm2": {"H2(g)": 18, "HCN(g)": 10, "CO(g)": 5.1, "Ru(Me-amd)2(CO)2(g)": -2.5, "C2H2(g)": 0.021}, "left_on_each_nm2": {"C2*": 4.2, "C*": 1.6, "Al*": 0.15, "Al(Me-amd)*": 0.067}, "one_of_its_routes": "Ru(Me-amd)2(CO)2(g) → Ru(s) + 4 HCN(g) + 2 CO(g) + 7 H2(g) + 2 C2*", "steps": [{"step": "Ru(Me-amd)2(CO)2(g) → Ru(Me-amd)2(CO)2*", "values": "as above"}, {"step": "Ru(Me-amd)2(CO)2* → Ru(Me-amd)2(CO)* + CO*", "values": "as above"}, {"step": "Ru(Me-amd)2(CO)* → Ru(Me-amd)2* + CO*", "values": "as above"}, {"step": "Ru(Me-amd)2* → Ru(CH3NC(CH3)NCH2)(Me-amd)* + H*", "values": "as above"}, {"step": "Ru(CH3NC(CH3)NCH2)(Me-amd)* → Ru(Me-amd)* + CH3NC(CH3)NCH2*", "values": "as above"}, {"step": "Ru(Me-amd)* → Ru(CH3NC(CH3)NCH2)* + H*", "values": "as above"}, {"step": "Ru(CH3NC(CH3)NCH2)* → Ru* + CH3NC(CH3)NCH2*", "values": "as above"}, {"step": "CH3NC(CH3)NCH2* → CH3NC(CH3)NCH* + H*", "times": "2", "values": "as above"}, {"step": "CH3NC(CH3)NCH* → CH2NC(CH3)NCH* + H*", "times": "2", "values": "as above"}, {"step": "CH2NC(CH3)NCH* → CHNC(CH3)NCH* + H*", "times": "2", "values": "as above"}, {"step": "CHNC(CH3)NCH* → CHNC(CH3)NC* + H*", "times": "2", "values": "as above"}, {"step": "CHNC(CH3)NC* → CH3C(N)NC* + CH*", "times": "2", "values": "as above"}, {"step": "CH3C(N)NC* → CH2C(N)NC* + H*", "times": "2", "values": "as above"}, {"step": "CH2C(N)NC* → CH2CN* + CN*", "times": "2", "values": "as above"}, {"step": "CH2CN* → CHCN* + H*", "times": "2", "values": "as above"}, {"step": "CHCN* → CN* + CH*", "times": "2", "values": "as above"}, {"step": "CO* → CO(g)", "times": "2", "values": "as above"}, {"step": "CH* → C* + H*", "times": "4", "values": "as above"}, {"step": "CN* + H* → HCN*", "times": "4", "values": "as above"}, {"step": "HCN* → HCN(g)", "times": "4", "values": "as above"}, {"step": "2 C* → C2*", "times": "2", "values": "as above"}, {"step": "2 H* → H2*, with no saddle by assumption", "times": "7", "note": "Many starts of H2* fell apart as they relaxed on the learned potential PET-MAD, so the simulation lets it split and rejoin with no saddle, beside any path that has one. DFT didn't test that.", "reaction_energy_eV": {"rev-vdW-DF2": 0.52, "r²SCAN+rVV10": 0.66, "optB88-vdW": 0.5, "RPBE": 0.49}}, {"step": "H2* → H2(g)", "times": "7", "values": "as above"}, {"step": "Ru* → Ru(s)", "values": "as above"}]}, "by_thermodynamics": {"about": "Each reactant's most favourable overall reaction by itself or with the film, whatever its rate, among the calculated solids and this network's gases, by rev-vdW-DF2's free energy at 300 °C.", "Ru(Me-amd)2(CO)2": {"reaction": "16/3 RuAl(s) + Ru(Me-amd)2(CO)2(g) → 2/3 Al2O3(s) + 4 AlN(s) + 19/3 Ru(s) + 11/2 C(s) + 9/2 CH4(g)", "electronic energy, and free energy at 200, 300 and 400 °C with each gas at 1 bar, in eV": {"rev-vdW-DF2": [-15.93, -17.2, -17.38, -17.55], "r²SCAN+rVV10": [-16.79, -18.06, -18.25, -18.41], "optB88-vdW": [-17.0, -18.27, -18.45, -18.62], "RPBE": [-12.39, -13.67, -13.85, -14.01]}, "agreement": "The functionals agree on the sign at 300 °C, where they differ by up to 4.60 eV, or 27% of its mean size."}, "Al(CH3)3": {"reaction": "2 RuAl(s) + Al(CH3)3(g) → Ru2Al3(s) + 3/4 C(s) + 9/4 CH4(g)", "electronic energy, and free energy at 200, 300 and 400 °C with each gas at 1 bar, in eV": {"rev-vdW-DF2": [-2.11, -2.4, -2.47, -2.52], "r²SCAN+rVV10": [-2.29, -2.58, -2.64, -2.7], "optB88-vdW": [-1.95, -2.24, -2.3, -2.36], "RPBE": [-1.98, -2.27, -2.34, -2.4]}, "agreement": "The functionals agree on the sign at 300 °C, where they differ by up to 0.34 eV, or 14% of its mean size."}}, "decomposition_in_the_gas": {"method": "Single points in Gaussian bases in our DFT code, on PBE0-D3(BJ) structures, for the single steps that a search with the learned potential OrbMol-v2 found likeliest. Saddles have transition-state theory's rates, and bonds that break without one a ceiling, from rejoining at every collision. The rates are for 10 Pa of the vapour in 100 Pa of N2, and are forward ones alone, so less is lost where the products rejoin. Surfaces, chains and routes of several steps aren't counted, and can be far faster. Against 5 measured rates of silanes' and aluminium alkyls' eliminations at high pressure, the rates were off by a mean factor of 18.1 in ωB97M-V, 19.8 in PBE0-D3(BJ) and 86.0 in r²SCAN-D4. As free-energy barriers, in ωB97M-V, 8 differences between them of over 0.2 eV (0.68 on average) were 29% off, and 100% had the right sign. So ωB97M-V missed our pass mark (tenfold, with differences under 50% off and 85% right in sign). No transition metal's rate was checked, nor the slowing at low pressure. These rates aren't in the simulation.", "Ru(Me-amd)2(CO)2": {"fastest_at_400_°C": "Ru(Me-amd)2(CO)2 → Ru(Me-amd)2(CO) + CO", "log10 of a ceiling on the calculated channels' forward rate per second at 200, 300 and 400 °C": {"ωB97M-V": [0.5, 3.6, 5.7], "PBE0-D3(BJ)": [-1.7, 1.6, 4.0], "r²SCAN-D4": [-1.7, 2.1, 3.8], "ωB97M(2)": [-1.5, 2.0, 4.4], "CCSD(T)": [-0.5, 2.7, 5.0]}}, "Al(CH3)3": {"fastest_at_400_°C": "Al(CH3)3 → Al(CH3)2 + CH3", "log10 of a ceiling on the calculated channels' forward rate per second at 200, 300 and 400 °C": {"ωB97M-V": [-21.6, -14.8, -9.9], "PBE0-D3(BJ)": [-18.9, -12.6, -8.1], "r²SCAN-D4": [-17.6, -11.4, -7.1], "ωB97M(2)": [-21.1, -14.3, -9.6], "CCSD(T)": [-20.3, -13.7, -9.0]}}}}, "simulated_growth": {"about": "Simulated every 25 °C. Growth is the metal's atoms a nm² in the last cycle, and counts from 0.15. It's unlimited, as in chemical vapour deposition, if it's over 30 or if a dose of the precursor by itself still deposits over a quarter as much after 200 to 1,900 s of it, on the shared steps, which lack any traps or routes that this cycle's add. That deposit may then still be changing, by tenfold or more. What one reactant deposits otherwise is named at about that share, and etching is a net loss of the metal. Such rates assume an endless supply of gas. Self-limited growth needn't be saturated, since the cycle may clear the residues that stop a reactant by itself. A window is where growth is self-limited, the metal's share of the deposit is within 9 at.% of the film's, the precursor doesn't go on depositing with its residues, and no foreign solid is named. One is named only if it's favoured at the end of every dose (in unlimited growth, of the precursor's), among the elements and the incomplete set of compounds, nearly all binary, that were calculated. The face also has to hold over one atom a nm² of each of its foreign elements, even if only in whole ligands, so a solid may be favoured within a window too. Of several, the one that gains most for each of its atoms is named, though another may be more stable. All four functionals put every checked deposition from a halide, a carbonyl or RuO4 too far uphill, by about half of its enthalpy's mean size, so a lack of growth, or etching, may be false even where they agree.", "doubt": "As the precursor lands, a ligand already lets go of much of its hold on the metal, so its binding includes that, and its first barriers aren't those of the whole molecule. Whether a search finds such a form is partly chance, and can make similar precursors' binding differ by over 2 eV. The precursor's carbon has no sink in the model's main runs, so any that stays shuts the face, and limits the growth by assumption. A lack of deposition by the precursor alone, or a window's upper end, is therefore no sign that it's stable. In the other limit, if its carbon can also become graphite with no barrier, which may be too easy, the precursor alone first goes on depositing at 200 °C in rev-vdW-DF2. Only bare C atoms and chains become graphite, so any other fragments can jam the face, and delay that by over 100 K.", "rev-vdW-DF2": {"outcomes": {"50 to 250 °C": "no growth of RuAl, with solid C favoured", "275 to 300 °C": "no growth of RuAl, with solid C favoured; the co-reactant by itself, from the clean face, goes on depositing its own metal", "325 to 650 °C": "the cycles deposit an excess of the co-reactant's metal, with solid C favoured; the co-reactant by itself, from the clean face, goes on depositing its own metal"}, "°C": [100, 150, 200, 250, 300, 350, 400], "Ru in a cycle": [0, 0, 0, 0, 0, 0, 0], "Al in a cycle": [0, 0, 0.021, 0.062, 0.55, 4.3, 24], "Ru from the precursor alone, with no sink for its carbon": [0.011, 0.0084, 0, 0.013, 0, 0, 0], "Ru from the precursor alone, if its residues can form solids, and its carbon graphite, with no barrier": [0.011, 0.014, 0.51, 4.6, 1.8, 3.6, 20], "atoms from Al(CH3)3 alone, in one dose after a long exposure of the clean face": [0.011, 0, 0.028, 0.054, 0.56, 4.3, 24], "still_changing_in_the_last_cycle": "125 and 175 to 250 °C", "C left in broken ligands by its first dose": [4.8, 5.4, 5.2, 6.3, 7.1, 9.6, 10], "at_300_°C_where_the_cycles_give_no_growth": {"left_on_each_nm2": {"Al*": 14, "Al(CH3)*": 7.9, "C2*": 6.8, "CHC*": 0.13}, "most_limiting_step": "C2H2* → C2H2(g), in the dose and purge of Al(CH3)3. Its barrier on the bare face is 3.19 eV. Made ten times faster both ways, it raises the growth a few cycles later from 0.00014 to 0.01, the most of 35 tried that pile up no residue. Over the last 20 of 200 more cycles the mean growth is 0.01 with that haste, and 0.00014 without."}}, "r²SCAN+rVV10": {"outcomes": {"50 to 300 °C": "no growth of RuAl, with solid C favoured", "325 °C": "no growth of RuAl, with solid C favoured; the co-reactant by itself, from the clean face, goes on depositing its own metal", "350 to 650 °C": "the cycles deposit an excess of the co-reactant's metal, with solid C favoured; the co-reactant by itself, from the clean face, goes on depositing its own metal"}, "°C": [100, 150, 200, 250, 300, 350, 400], "Ru in a cycle": [0, 0, 0, 0, 0, 0, 0], "Al in a cycle": [0, 0.017, 0, 0.03, 0.14, 1.2, 7.7], "Ru from the precursor alone, with no sink for its carbon": [0.0073, 0, 0.019, 0, 0, 0, 0], "Ru from the precursor alone, if its residues can form solids, and its carbon graphite, with no barrier": [0.0073, 0, 0.1, 1.1, 9.0, 40, 20], "atoms from Al(CH3)3 alone, in one dose after a long exposure of the clean face": [0, 0.017, 0, 0.021, 0.14, 1.2, 7.7], "still_changing_in_the_last_cycle": "250 °C", "C left in broken ligands by its first dose": [4.7, 5.9, 9.8, 8.8, 12, 12, 12], "at_325_°C_where_the_cycles_give_no_growth": {"left_on_each_nm2": {"Al*": 14, "Al(CH3)*": 7.9, "C2*": 6.8, "CHC*": 0.24}, "most_limiting_step": "C2H2* → C2H2(g), in the dose and purge of Al(CH3)3. Its barrier on the bare face is 3.51 eV. Made ten times faster both ways, it raises the growth a few cycles later from 4.4e-08 to 0.0074, the most of 2 tried that pile up no residue. Over the last 20 of 200 more cycles the mean growth is 0.0074 with that haste, and 4.4e-08 without."}}, "optB88-vdW": {"outcomes": {"50 to 300 °C": "no growth of RuAl, with solid C favoured", "325 to 350 °C": "no growth of RuAl, with solid C favoured; the co-reactant by itself, from the clean face, goes on depositing its own metal", "375 to 650 °C": "the cycles deposit an excess of the co-reactant's metal, with solid C favoured; the co-reactant by itself, from the clean face, goes on depositing its own metal"}, "°C": [100, 150, 200, 250, 300, 350, 400], "Ru in a cycle": [0, 0, 0, 0, 0, 0, 0], "Al in a cycle": [0, 0, 0.0062, 0.024, 0.11, 0.89, 5.4], "Ru from the precursor alone, with no sink for its carbon": [0, 0.012, 0, 0.016, 0, 0, 0], "Ru from the precursor alone, if its residues can form solids, and its carbon graphite, with no barrier": [0, 0.026, 0.53, 0.26, 1.4, 6.6, 48], "atoms from Al(CH3)3 alone, in one dose after a long exposure of the clean face": [0.0085, 0, 0.0074, 0.017, 0.11, 0.88, 5.4], "still_changing_in_the_last_cycle": "125, 200 and 250 °C", "C left in broken ligands by its first dose": [5.7, 9.3, 5.8, 5.2, 5.7, 10, 11], "at_350_°C_where_the_cycles_give_no_growth": {"left_on_each_nm2": {"Al*": 14, "Al(CH3)*": 7.9, "C2*": 6.9}, "most_limiting_step": "C2H2* → C2H2(g), in the dose and purge of Al(CH3)3. Its barrier on the bare face is 3.03 eV. Made ten times faster both ways, it raises the growth a few cycles later from 1.3e-05 to 0.0033, the most of 43 tried that pile up no residue. Over the last 20 of 200 more cycles the mean growth is 0.0033 with that haste, and 1.3e-05 without."}}, "RPBE": {"outcomes": {"50 to 350 °C": "no growth of RuAl, with solid C favoured", "375 to 400 °C": "no growth of RuAl, with solid C favoured; the co-reactant by itself, from the clean face, goes on depositing its own metal", "425 to 650 °C": "the cycles deposit an excess of the co-reactant's metal, with solid C favoured; the co-reactant by itself, from the clean face, goes on depositing its own metal"}, "°C": [100, 150, 200, 250, 300, 350, 400], "Ru in a cycle": [0, 0, 0, 0, 0, 0, 0], "Al in a cycle": [0, 0, 0, 0, 0.029, 0.084, 0.47], "Ru from the precursor alone, with no sink for its carbon": [0, 0, 0, 0, 0, 0, 0], "Ru from the precursor alone, if its residues can form solids, and its carbon graphite, with no barrier": [0, 0, 0, 0.0075, 0, 0, 0], "atoms from Al(CH3)3 alone, in one dose after a long exposure of the clean face": [0, 0, 0, 0, 0.025, 0.08, 0.46], "still_changing_in_the_last_cycle": "175 to 200 and 325 to 350 °C", "C left in broken ligands by its first dose": [1.3, 0.54, 0.17, 0.061, 0.023, 0.0087, 0], "at_400_°C_where_the_cycles_give_no_growth": {"left_on_each_nm2": {"Al*": 14, "Al(CH3)*": 7.9, "C*": 3.9, "C2*": 0.11}}}, "rev-vdW-DF2, if every adsorbate crowds every other": {"50 to 650 °C": "no growth of RuAl, with solid C favoured"}}, "one_simulated_cycle": {"about": "Cycle 52 of rev-vdW-DF2's simulation at 400 °C, on each nm². Only the largest amounts are given.", "doses": [{"dose": "Ru(Me-amd)2(CO)2", "gases_given_off_less_taken_up": {}, "left_after_its_purge": {"Al*": 14, "Al(CH3)*": 7.9, "C2*": 6.9}, "change_in_solids": {}}, {"dose": "Al(CH3)3", "gases_given_off_less_taken_up": {"H2(g)": 72, "C2H2(g)": 36, "Al(CH3)3(g)": -24, "CH4(g)": 0.14}, "left_after_its_purge": {"Al*": 14, "Al(CH3)*": 7.9, "C2*": 6.9}, "change_in_solids": {"Al(s)": 24}}]}, "simulated_window_up_to_400_°C": {"rev-vdW-DF2": "none", "r²SCAN+rVV10": "none", "optB88-vdW": "none", "RPBE": "none", "agreement": "No functional has one.", "rev-vdW-DF2, if every adsorbate crowds every other": "none"}}